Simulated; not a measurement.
{"formula": "NpHAt2", "space_group": "R3m", "property": "one free layer's structure and bands, and the energy to peel it off the crystal", "method": {"name": "r²SCAN+rVV10, with HSE06 for the gap that is marked so", "program": "dft", "known_error": "Layers with moments or a Hubbard U are all but untested against measurement, and in our tests of r²SCAN+rVV10 on others its exfoliation energies lay within the wide scatter of measurements for three crystals and 35% under the one measurement for a fourth, the gaps of 11 monolayers were on average a fifth narrower than tunnelling spectra give on a substrate (which itself narrows them), and the ionisation energies of three dichalcogenides were within 0.15 eV of the usual values on a substrate, so that with the narrow gaps their affinities came out 0.4 to 0.6 eV too large, while wide-gap BN's ionisation energy was 1.5 eV too small. Those tests were all without HSE06."}, "notes": ["A layer's two faces differ, and the crystal's layers all point one way, so the free layer's energy includes that of the field across it, which the crystal lacks.", "The gap is called direct or indirect in the zone of the layer's magnetic cell.", "The f electrons may fill other orbitals in each run in HSE06 or with spin–orbit coupling, which isn't checked, so those gaps are less sure.", "The layer is polar, so its ionisation energies and affinities are for its lower face and then its upper one, by the heights in its structure.", "The layer's other figures leave out spin–orbit coupling.", "The free layer keeps the order of spins that it has within the crystal, and no other was tried.", "The layer was relaxed with about 14 Å of vacuum between its images, keeping its symmetry, and wasn't tested for distortions or unstable vibrations. Its cell is converged to about 0.3% by its stress, with any steps made between relaxations in fixed cells.", "The space group and the ground state are the bulk crystal's, as are the sizes of the errors in the later notes, though their warnings about the method hold for the layer too.", "The remaining notes are on the crystal's structure and ground state.", "Nearly all the compounds of At from which the hull is built are copies of like elements' compounds, so a missing competing phase is likelier than usual.", "Spin–orbit coupling, left out unless a result names it, is strong in At. In our r²SCAN tests it raised four astatides' formation energies by 0.2 eV per At atom, lowered KAtF₄'s by as much, and narrowed the astatides' gaps by up to 0.9 eV.", "A partly filled 5f shell has several states in r²SCAN, and a calculation can end in one that is up to 0.1 eV per atom above the lowest, with another gap and another ranking of the magnetic orders.", "The ground state's moments on neptunium are the spins alone, without the orbital moments that spin–orbit coupling brings. The real moments on neptunium, and their order, may be quite different, or they may vanish.", "r²SCAN puts the filled 5f levels of neptunium too high and the empty ones too low, so the real gap may be much wider than r²SCAN's.", "With spin–orbit coupling a gap in r²SCAN+rVV10 is usually too narrow, so it needn't be nearer the real one than the gap without.", "r²SCAN+rVV10 can choose the wrong magnetic order, or give one to a crystal that really has none."], "caution": "Some of these results are doubtful; see the notes after them.", "values": {"exfoliation_energy_meV_per_Å2": 16.8, "exfoliation_energy_meV_per_atom": 63, "layer_band_gap_eV": 1.65, "layer_gap_is_direct": true, "layer_valence_top_at": "Γ", "layer_conduction_bottom_at": "Γ", "layer_band_gap_hse06_eV": 2.85, "layer_band_gap_with_spin_orbit_eV": 1.43, "layer_ionisation_energy_eV": [5.06, 4.79], "layer_electron_affinity_eV": [3.41, 3.14], "layer_step_in_vacuum_level_eV": 0.27, "layer_magnetic_order": "antiferromagnetic", "layer_thickness_between_outermost_nuclei_Å": 4.52, "layer_strain_when_freed_percent": 0.0, "layer_spacing_in_the_crystal_Å": 8.01, "shortest_contact_between_layers_Å": 4.23}, "structure": {"free_layer": {"layer_group_in_its_standard_setting": "p3m1", "cell": {"a": 7.19, "b": 8.298, "gamma": 90.0}, "columns": ["element", "x", "y", "height_Å", "moment_within_its_sphere_μB"], "atoms": [["Np", 0.0, 0.0, -0.009, -3.45], ["Np", 0.0, 0.5, -0.009, 3.45], ["Np", 0.5, 0.25, -0.009, 3.45], ["Np", 0.5, 0.75, -0.009, -3.45], ["H", 0.3338, 0.0, -0.032, 0.0], ["H", 0.3338, 0.5, -0.032, 0.0], ["H", 0.8338, 0.25, -0.032, 0.0], ["H", 0.8338, 0.75, -0.032, 0.0], ["At", 0.1666, 0.25, -2.261, -0.01], ["At", 0.1666, 0.75, -2.261, 0.01], ["At", 0.6666, 0.0, -2.261, 0.01], ["At", 0.6666, 0.5, -2.261, -0.01], ["At", 0.1665, 0.25, 2.261, -0.01], ["At", 0.1665, 0.75, 2.261, 0.01], ["At", 0.6665, 0.0, 2.261, 0.01], ["At", 0.6665, 0.5, 2.261, -0.01]], "relaxed_in": "r²SCAN+rVV10"}, "bulk_crystal": {"cell": {"a": 4.15, "c": 24.022}, "sites": [["Np", "3a", 0, 0, 0], ["H", "3a", 0, 0, 0.3321], ["At", "3a", 0, 0, 0.5726], ["At", "3a", 0, 0, 0.7608]], "relaxed_in": "r²SCAN+rVV10", "starting_structure": "a guess, made by putting other elements into another crystal's structure, with its cell estimated from like compounds, by learned potentials and a fit to DFT's volumes"}}, "ground_state": {"method": "r²SCAN+rVV10", "program": "dft", "energy_above_hull_meV_per_atom": 0, "magnetic_order": "antiferromagnetic", "kind_of_order_is_decided_in_this_method": false}, "notes_on_the_results": {"notes": ["Where the edges lie is less sure than the gap, since other valleys may come close.", "In HSE06, by the DFT code, at the same positions and without spin–orbit coupling or a dipole correction, the layer's gap is 2.85 eV. The crystal's gap in HSE06 is 2.82 eV.", "In the DFT code's r²SCAN+rVV10, with no dipole correction, the layer's gap is 1.43 eV with spin–orbit coupling and 1.63 eV without. The edges weren't searched for, so the gap with it may be narrower. The run with the coupling was started with the spins along the layer's normal.", "The cell given is the layer's magnetic one, with 4 times the area of its chemical cell.", "The layer keeps about the crystal's gap, which suggests that its f electrons fill the same orbitals. If they don't, the exfoliation energy may be far off.", "The shortest contact between the crystal's layers is At–At, which may be partly a chemical bond, unlike those in the van der Waals crystals of our tests.", "The remaining notes are on the crystal's structure and ground state.", "The crystal's relaxation began in space group Cm with 4 atoms in the primitive cell, and ended within 0.03 Å of the higher symmetry of space group R3m.", "The ground state's band edges weren't searched for again with spin–orbit coupling, so its gap with that may be too wide.", "Its orders lie further apart than couplings of spins could put them, mostly by their fillings of the 5f orbitals, so the order is in doubt."]}, "run_times": {"this_property": ["r²SCAN+rVV10 single point, 5 runs (16 atoms, spin-polarised): from 5.7 min (12 k-points, cell with vacuum) to 29 min (48 k-points) on 16 vCPUs (Intel Xeon), summing to 88 min.", "r²SCAN+rVV10 relaxation in a fixed cell, 3 runs (16 atoms, 12 k-points, spin-polarised, cell with vacuum): from 5.6 min (5 steps) to 52 min (10 steps) on 16 vCPUs (Intel Xeon), summing to 65 min.", "r²SCAN+rVV10 relaxation in a fixed cell, with its SCF unconverged (16 atoms, 12 k-points, spin-polarised, cell with vacuum, 2 steps): 12 min on 16 vCPUs (Intel Xeon).", "r²SCAN+rVV10 single point with band energies, 5 runs (16 atoms, spin-polarised, cell with vacuum): from 3.6 min (9 k-points, bands at 12 k-points) to 33 min (12 k-points, bands at 45 k-points) on 16 vCPUs (Intel Xeon), summing to 69 min.", "HSE06 single point with band energies, 4 runs (16 atoms, bands at 2 k-points, spin-polarised): from 42 min (3×3×3 k-mesh) to 4.1 h (9 k-points, cell with vacuum) on 32 vCPUs (Intel Xeon), summing to 9.5 h.", "PBEsol+U single point, 4 runs (16 atoms, spin-polarised): from 33 s to 13 min (both of those: 8 k-points) on 4 vCPUs, summing to 19 min.", "PBEsol+U search for the lowest filling of the orbitals, 2 runs (16 atoms, spin-polarised, light settings): 13 min (4 k-points, cell with vacuum) and 16 min (8 k-points) on 4 vCPUs (Intel Xeon).", "r²SCAN+rVV10+SOC single point with band energies (16 atoms, 9 k-points, bands at 12 k-points, cell with vacuum): 23 min on 16 vCPUs (Intel Xeon).", "Together these used 376 vCPU-hours."]}}